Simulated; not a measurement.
{"formula": "B5H9", "space_group": "I4mm", "property": "band gap", "method": {"name": "HSE06, without phonons or spin–orbit coupling, but for the values that name the coupling", "program": "dft", "known_error": "In our tests on crystals of molecules or rare-gas atoms, HSE06's gap was 2 to 4.6 eV narrower than our G₀W₀'s and 3.8 narrower than one measured band gap, though 0.3 above one edge of absorption."}, "notes": ["Coordinates of k are in the reciprocal axes of the conventional cell."], "structure": {"cell": {"a": 7.02, "c": 5.179}, "sites": [["B", "2a", 0, 0, 0], ["B", "8d", 0.1799, 0, 0.2167], ["H", "2a", 0, 0, 0.7717], ["H", "8c", 0.1359, 0.1359, 0.3901], ["H", "8d", 0.3472, 0, 0.1902]], "relaxed_in": "r²SCAN+rVV10", "starting_structure": "a measured one from the Crystallography Open Database"}, "values": {"band_gap_eV": 6.7, "gap_type": "indirect", "valence_top_at": "zone-boundary point k = (1, 0, 0)", "conduction_bottom_at": "Γ", "least_direct_gap_eV": 6.99, "least_direct_gap_at": "Γ", "band_gap_with_spin_orbit_eV": 6.7}, "ground_state": {"method": "r²SCAN+rVV10", "program": "dft", "energy_above_hull_meV_per_atom": 33, "band_gap_eV": 5.89, "magnetic_order": "none"}, "notes_on_the_results": {"notes": ["Spin–orbit coupling doesn't change the gap in r²SCAN on this structure, and so is taken not to change HSE06's.", "The remaining notes are on the crystal's structure and ground state.", "Its volume ends 7% smaller than in the measured structure from which it began. The calculation leaves out thermal and zero-point expansion."]}, "run_times": {"this_property": ["HSE06 single point with band energies (14 atoms, 45 k-points, bands at 4 k-points): 7 s on 16 vCPUs (AMD EPYC).", "r²SCAN single point, 2 runs (14 atoms): 6 s (96 k-points) and 8 s (7×7×7 k-mesh) on 4 vCPUs (AMD EPYC).", "r²SCAN single point with band energies, 2 runs (14 atoms, 96 k-points): 6 s (bands at 6 k-points) and 10 s (bands at 60 k-points) on 4 vCPUs (AMD EPYC).", "r²SCAN+SOC single point with band energies (14 atoms, 96 k-points, with a search for the band edges over many further k-points): 10 s on 16 vCPUs (AMD EPYC).", "Together these used 6.5 vCPU-minutes.", "Of these, the runs added for a study of the band edges with spin–orbit coupling (methods run: r²SCAN, r²SCAN+SOC) used 4.7 vCPU-minutes.", "A calculation may also rest on runs that weren't added for it."]}}